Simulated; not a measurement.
{"formula": "MnFe2Ir5", "space_group": "Pbam", "property": "relaxed structure and formation energy", "method": {"name": "r²SCAN", "program": "dft", "known_error": "On magnetic metals in our tests, it missed measured formation enthalpies by 0.08 eV per atom and volumes by 2% on average. Its competing phases and elements may have used any of our builds. Put on one zero, their energies agreed within 0.13 meV per atom in nine of ten, but about one magnetic run in fifty ended in another state."}, "notes": ["A learned potential took the relaxation's first steps, and DFT finished it. No distortion of lower symmetry was looked for, except any that an order of spins or orbitals brings, so the crystal may be unstable against one.", "The values with spin–orbit coupling rest on a further run, with no atom moved and the spins started along c. All the others leave it out.", "The hull is built from a list of measured and predicted phases of these elements, in the same method. Most of those were relaxed by a learned potential and then loosely by DFT, which in a few left the potential's cell as it was.", "In our tests the cohesive energies of 22 transition metals missed by 0.4 eV per atom on average, and a compound carries its elements' errors in proportion.", "The states at the Fermi level are averaged over about 0.1 eV.", "A label such as Ir1 counts that element's sites, in the structure's order.", "The formation energy is relative to antiferromagnetic δ-Mn (lower in r²SCAN than its usual form), ferromagnetic bcc Fe and fcc Ir.", "Our list of phases has no other structure of this formula, so none was compared.", "r²SCAN puts the magnetic metals Cr, Fe and Co too low in energy beside many of their compounds, so one that has been made can seem unstable, most of all where that element is among its competing phases. In our tests, the formation energies of CoSb, Co₂P, Zr₂Co, HfCo₂, FeGe, FeSi and Cr₃Si lay about 0.1 to 0.2 eV per atom above measured ones, but those of Pt's alloys with Cr or Fe (CrPt₃, FePt, FePt₃ and Fe₃Pt) lay about as far below.", "r²SCAN can give a metal moments that are too large, or that the real one lacks, and can choose the wrong order."], "structure": {"cell": {"a": 5.343, "b": 10.634, "c": 3.837}, "sites": [["Mn", "2a", 0, 0, 0], ["Fe", "4h", 0.2317, 0.3694, 0.5], ["Ir", "2c", 0, 0.5, 0], ["Ir", "4g", 0.0218, 0.7514, 0], ["Ir", "4h", 0.2319, 0.1201, 0.5]], "relaxed_in": "r²SCAN", "before_relaxation": {"source": "a calculated one from the Alexandria database", "space_group": "Pbam", "cell": {"a": 5.351, "b": 10.67, "c": 3.833}, "sites": [["Mn", "2a", 0, 0, 0], ["Fe", "4h", 0.2402, 0.3749, 0.5], ["Ir", "2c", 0, 0.5, 0], ["Ir", "4g", 0.015, 0.7535, 0], ["Ir", "4h", 0.2319, 0.1203, 0.5]]}}, "values": {"formation_energy_eV_per_atom": -0.176, "energy_above_hull_meV_per_atom": 50, "cohesive_energy_eV_per_atom": 6.2, "band_gap_eV": 0.0, "states_at_fermi_level_per_eV_per_atom": 0.65, "unenhanced_sommerfeld_coefficient_mJ_per_K2_per_mol_of_atoms": 1.54, "density_g_per_cm3": 17.18, "volume_Å3_per_atom": 13.62, "magnetic_order": "antiferromagnetic", "kind_of_order_is_decided_in_this_method": true, "net_moment_μB_per_formula_unit": 0.0, "formation_energy_with_spin_orbit_eV_per_atom": -0.178, "band_gap_with_spin_orbit_eV": 0.0, "states_at_fermi_level_with_spin_orbit_per_eV_per_atom": 0.7, "dimensions_of_bonding": 3, "is_polar": false, "nearest_neighbours_Å": {"Mn–Ir": 2.62, "Fe–Ir": 2.64}, "neighbours": {"Mn": "8 Ir (4 at 2.62, 2 at 2.65 and 2 at 2.67 Å) and 4 Fe at 2.77 Å [cuboctahedron]", "Fe": "10 Ir at 2.64 to 2.68 Å and 2 Mn at 2.77 Å [cuboctahedron]", "Ir1": "2 Mn at 2.67 Å, 4 Fe at 2.67 Å and 6 Ir (2 at 2.68 and 4 at 2.71 Å) [cuboctahedron]", "Ir2": "4 Fe (2 at 2.64 and 2 at 2.68 Å), 1 Mn at 2.65 Å and 7 Ir at 2.67 to 2.72 Å [cuboctahedron]", "Ir3": "2 Mn at 2.62 Å, 4 Fe (1 at 2.65 and 3 at 2.67 Å) and 6 Ir (4 at 2.71 and 2 at 2.72 Å) [cuboctahedron]"}, "shortest_distances_of_other_pairs_Å": {"Fe–Fe": 3.69, "Mn–Mn": 3.84}, "lowest_mixture_of_other_formulas": [{"formula": "FeIr", "space_group": "Pm-3m", "share_of_atoms": 0.5, "formation_energy_eV_per_atom": -0.2, "structure_is_by_analogy": true}, {"formula": "MnIr7", "space_group": "Fm-3m", "share_of_atoms": 0.333, "formation_energy_eV_per_atom": -0.144, "structure_is_from": "Alexandria"}, {"formula": "MnIr", "space_group": "P4/mmm", "share_of_atoms": 0.167, "formation_energy_eV_per_atom": -0.471, "structure_is_by_analogy": true}], "energy_above_that_mixture_meV_per_atom": 50}, "run_times": {"relaxation_and_ground_state": ["The learned potential PET-OMat, first guess at the structure, which DFT may not use (16 atoms): 14 s on 4 vCPUs (AMD EPYC).", "r²SCAN single point (16 atoms, 48 k-points, spin-polarised): 21 s on 4 vCPUs (Intel Xeon).", "r²SCAN single point, 31 runs (spin-polarised): from 11 s (16 atoms, 216 k-points, light settings) to 1.7 min (32 atoms, 96 k-points, light settings) on 16 vCPUs (Intel Xeon), summing to 19 min.", "r²SCAN relaxation, 3 runs (spin-polarised): from 39 s (16 atoms, 180 k-points, 7 steps) to 91 s (32 atoms, 96 k-points, 7 steps) on 16 vCPUs (Intel Xeon), summing to 3.5 min.", "r²SCAN single point with band energies (16 atoms, 420 k-points, bands at 292 k-points, spin-polarised): 90 s on 16 vCPUs (Intel Xeon).", "r²SCAN single point with density of states (16 atoms, 108 k-points, 864-point k-mesh for the density of states, spin-polarised): 51 s on 16 vCPUs (Intel Xeon).", "r²SCAN+SOC single point with density of states (16 atoms, 108 k-points, 864-point k-mesh for the density of states): 1.8 min on 16 vCPUs (Intel Xeon).", "Together these used 7.2 vCPU-hours."]}}